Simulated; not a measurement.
{"formula": "La3IrZn", "space_group": "Fmmm", "property": "relaxed structure and formation energy", "method": {"name": "r²SCAN", "program": "dft", "known_error": "On alloys and other crystals with few anions or none in our tests, it missed measured formation enthalpies by 0.05 eV per atom and volumes by 1.5% on average. Its competing phases and elements may have used any of our builds. Put on one zero, their energies agreed within 0.13 meV per atom in nine of ten, but about one magnetic run in fifty ended in another state."}, "notes": ["A learned potential took the relaxation's first steps, and DFT finished it. No distortion of lower symmetry was looked for, except any that an order of spins or orbitals brings, so the crystal may be unstable against one.", "The values with spin–orbit coupling rest on a further run, with no atom moved. All the others leave it out.", "The hull is built from a list of measured and predicted phases of these elements, in the same method. Most of those were relaxed by a learned potential and then loosely by DFT, which in a few left the potential's cell as it was.", "In our tests the cohesive energies of 22 transition metals missed by 0.4 eV per atom on average, and a compound carries its elements' errors in proportion.", "The states at the Fermi level are averaged over about 0.1 eV.", "A label such as La1 counts that element's sites, in the structure's order.", "The formation energy is relative to double hcp La, fcc Ir and hcp Zn.", "Our list of phases has no other structure of this formula, so none was compared."], "structure": {"cell": {"a": 6.607, "b": 9.783, "c": 16.586}, "sites": [["La", "8i", 0, 0, 0.2006], ["La", "16m", 0, 0.193, 0.4019], ["Ir", "8f", 0.25, 0.25, 0.25], ["Zn", "8g", 0.1853, 0, 0]], "relaxed_in": "r²SCAN", "before_relaxation": {"source": "a calculated one from the Alexandria database", "space_group": "Fmmm", "cell": {"a": 6.794, "b": 9.858, "c": 16.321}, "sites": [["La", "8i", 0, 0, 0.2013], ["La", "16m", 0, 0.192, 0.3992], ["Ir", "8f", 0.25, 0.25, 0.25], ["Zn", "8g", 0.1869, 0, 0]]}}, "values": {"formation_energy_eV_per_atom": -0.489, "energy_above_hull_meV_per_atom": 59, "cohesive_energy_eV_per_atom": 4.57, "band_gap_eV": 0.0, "states_at_fermi_level_per_eV_per_atom": 0.82, "unenhanced_sommerfeld_coefficient_mJ_per_K2_per_mol_of_atoms": 1.94, "density_g_per_cm3": 8.36, "volume_Å3_per_atom": 26.8, "magnetic_order": "none", "formation_energy_with_spin_orbit_eV_per_atom": -0.481, "band_gap_with_spin_orbit_eV": 0.0, "states_at_fermi_level_with_spin_orbit_per_eV_per_atom": 0.82, "dimensions_of_bonding": 3, "is_polar": false, "nearest_neighbours_Å": {"Zn–Zn": 2.45, "La–Ir": 3.06}, "neighbours": {"La1": "4 Ir at 3.06 Å, 6 La (2 at 3.45, 2 at 3.69 and 2 at 3.84 Å) and 2 Zn at 3.54 Å", "La2": "2 Ir at 3.06 Å, 4 Zn (2 at 3.25 and 2 at 3.63 Å) and 6 La at 3.25 to 3.84 Å", "Ir": "8 La at 3.06 Å and 2 Ir at 3.30 Å", "Zn": "1 Zn at 2.45 Å and 10 La (4 at 3.25, 2 at 3.54 and 4 at 3.63 Å)"}, "lowest_mixture_of_other_formulas": [{"formula": "La7Ir3", "space_group": "P6_3mc", "share_of_atoms": 0.667, "formation_energy_eV_per_atom": -0.635, "structure_is_from": "the Materials Project"}, {"formula": "LaZn2", "space_group": "Imma", "share_of_atoms": 0.2, "formation_energy_eV_per_atom": -0.4, "structure_is_from": "the Materials Project"}, {"formula": "LaZn", "space_group": "Pm-3m", "share_of_atoms": 0.133, "formation_energy_eV_per_atom": -0.329, "structure_is_from": "the Materials Project"}], "energy_above_that_mixture_meV_per_atom": 59}, "notes_on_the_results": {"notes": ["No lower state came from starting with parallel or opposed spins."]}, "run_times": {"relaxation_and_ground_state": ["The learned potential PET-MAD, first guess at the structure, which DFT may not use (10 atoms): 15 s on 4 vCPUs (AMD EPYC).", "r²SCAN single point, 11 runs (10 atoms): from 15 s (135 k-points, light settings) to 86 s (135 k-points, spin-polarised, light settings) on 4 vCPUs (AMD EPYC), summing to 7.5 min.", "r²SCAN single point, 2 runs (spin-polarised, light settings): 16 s (10 atoms, 135 k-points) and 29 s (20 atoms, 72 k-points) on 16 vCPUs (AMD EPYC).", "r²SCAN relaxation (10 atoms, 189 k-points, 10 steps): 22 s on 16 vCPUs (AMD EPYC).", "r²SCAN single point with band energies (10 atoms, 189 k-points, bands at 147 k-points): 14 s on 16 vCPUs (AMD EPYC).", "r²SCAN single point with density of states (10 atoms, 75 k-points, 600-point k-mesh for the density of states): 12 s on 16 vCPUs (AMD EPYC).", "r²SCAN+SOC single point with density of states (10 atoms, 75 k-points, 600-point k-mesh for the density of states): 45 s on 16 vCPUs (AMD EPYC).", "Together these used 68 vCPU-minutes."]}}